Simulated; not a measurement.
{"formula": "KMgH2F", "space_group": "P4/mmm", "property": "band gap", "method": {"name": "HSE06, without phonons or spin–orbit coupling, but for the values that name the coupling", "program": "dft"}, "structure": {"cell": {"a": 3.961, "c": 4.038}, "sites": [["K", "1a", 0, 0, 0], ["Mg", "1d", 0.5, 0.5, 0.5], ["H", "2e", 0, 0.5, 0.5], ["F", "1c", 0.5, 0.5, 0]], "relaxed_in": "r²SCAN", "starting_structure": "a calculated one, made by putting other elements into a structure from the Materials Project or the Crystallography Open Database and relaxing it with the learned potential PET-OMat"}, "values": {"band_gap_eV": 4.26, "gap_type": "indirect", "valence_top_at": "Z", "conduction_bottom_at": "M", "least_direct_gap_eV": 4.88, "least_direct_gap_at": "Z", "band_gap_with_spin_orbit_eV": 4.26}, "ground_state": {"method": "r²SCAN", "program": "dft", "energy_above_hull_meV_per_atom": 19, "band_gap_eV": 3.78, "magnetic_order": "none"}, "notes_on_the_results": {"notes": ["Spin–orbit coupling doesn't change the gap in r²SCAN on this structure, and so is taken not to change HSE06's."], "on_the_method": {"known_error": "In our tests on ten ionic halides to which it gave 4 to 6 eV, HSE06 was 1.1 to 2.6 eV narrower than the measured band gap."}}, "run_times": {"this_property": ["HSE06 single point with band energies (5 atoms, 5×5×5 k-mesh, bands at 2 k-points): 4 s on 16 vCPUs (AMD EPYC).", "r²SCAN+SOC single point with band energies (5 atoms, 128 k-points, with a search for the band edges over many further k-points): 12 s on 4 vCPUs (Intel Xeon).", "Together these used 1.9 vCPU-minutes.", "Of these, the runs added for a study of the band edges with spin–orbit coupling (methods run: r²SCAN+SOC) used 48 vCPU-seconds.", "A calculation may also rest on runs that weren't added for it."]}}